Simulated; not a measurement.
{"formula": "La8RhAg2", "space_group": "C2/m", "property": "orbital make-up of the electronic states", "method": {"name": "r²SCAN, with Löwdin's projections of the states", "program": "our DFT code", "known_error": "In our tests on 61 crystals, our DFT code and VASP agreed within 0.05 eV on a centre and 1 point on a share nine times in ten, but another choice of orbitals often changes a share by 10 to 60% of itself, and typically moves a centre by 0.1 eV, or by 0.3 for an early metal's d and 0.7 for a metal's p."}, "notes": ["Our DFT code projects the states on free atoms' orbitals, made orthogonal by Löwdin's method, and our own script averages over energy, so counts and shares are approximate.", "A shell's centre is the mean energy of the middle 80% of its filled states, over all its element's atoms, and its marks are the means around their 10% and 90% points. Its count includes its share of the bonds, so a formally empty shell has one too.", "Energies are from the Fermi level, and states are counted down to −12 eV, or −17 for La 5d. A shell may have gaps between its marks, so its centre is a mean and needn't be a level. Weight in a distant band can pull a mark far out, and the centre too.", "Densities of states are of both spins, and are converged to about 5%, except beside narrow peaks and in dips. Those at the Fermi level are averaged over about 0.1 eV, so beside a steep edge they take in its tail.", "The rest of the states lies in shells that aren't named, such as most elements' outer s, or in no orbital, as between the atoms. Most metals' empty p shells aren't projected on, so their neighbours' counts and shares take in part of that weight.", "The d shell of La is wide enough to take in part of the neighbours' states, so its weight in the filled states and at the Fermi level can be too high.", "The f shell of La is empty in the free atom, so its count is mixed in from other states, and its weight in the filled states and at the Fermi level depends much on the projection."], "values": {"filled_shells": {"La 5d": {"electrons_per_atom": 2.3, "centre_eV": -1.22, "lower_mark_eV": -3.3, "upper_mark_eV": -0.2}, "La 4f": {"electrons_per_atom": 0.1, "centre_eV": -1.18, "lower_mark_eV": -3.6, "upper_mark_eV": -0.1}, "Rh 4d": {"electrons_per_atom": 8.3, "centre_eV": -2.75, "lower_mark_eV": -3.1, "upper_mark_eV": -2.0}, "Ag 4d": {"electrons_per_atom": 9.7, "centre_eV": -5.12, "lower_mark_eV": -5.2, "upper_mark_eV": -5.0}}, "states_at_the_fermi_level_per_eV_per_atom": 1.1, "mean_states_per_eV_per_atom_in_ranges_from_the_fermi_level": {"−1.5 to 0 eV": 1.04, "−0.3 to 0 eV": 1.07, "0 to 0.3 eV": 1.14, "0 to 1.5 eV": 1.47}, "shares_at_the_fermi_level_percent": {"La 5d": 74, "La 4f": 8, "Rh 4d": 2, "Ag 4d": 1, "the rest": 15}, "states_at_the_fermi_level_per_eV_per_atom_of_its_element": {"La 5d": 1.12, "La 4f": 0.12, "Rh 4d": 0.27, "Ag 4d": 0.071}}, "structure": {"cell": {"a": 18.448, "b": 5.076, "c": 7.426, "beta": 93.56}, "sites": [["La", "4i", 0.0904, 0, 0.4641], ["La", "4i", 0.1477, 0, 0.9899], ["La", "4i", 0.2893, 0, 0.6673], ["La", "4i", 0.4861, 0, 0.2265], ["Rh", "2a", 0, 0, 0], ["Ag", "4i", 0.3121, 0, 0.255]], "relaxed_in": "r²SCAN", "starting_structure": "a calculated one from the Alexandria database"}, "ground_state": {"method": "r²SCAN", "program": "our DFT code", "energy_above_hull_meV_per_atom": 36, "magnetic_order": "none"}, "notes_on_the_results": {"notes": ["Within 1.5 eV of the Fermi level the density of states, per eV and atom and averaged over about 0.1 eV, is highest (2.46) at the upper end of that range. Within 1.5 eV of the Fermi level it is lowest (0.88) at the lower end of that range."]}, "run_times": {"this_property": ["Our DFT code, r²SCAN single point with density of states (11 atoms, 245 k-points, 1,764-point k-mesh for the density of states): 2.1 min on 16 vCPUs (AMD EPYC)."]}}